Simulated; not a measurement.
{"series": "Rh(CH2CHCH2)2* + H* → Rh(CH2CHCH2)* + CH3CHCH2*, on the clean faces of conductors", "what_changes": "the face", "about": "These values are gathered from the members' own records, and the series may have further members that aren't given here. A pair of members is compared in the methods that have both. The methods disagree on it if two put it in opposite orders, each by more than any stated margin, and it's otherwise too close to tell if one is within that margin. Signs are counted likewise. A percentage is null where the mean size is within the margin. Agreement between methods doesn't show that they're right.", "quantities": [{"quantity": "the reaction's energy, in eV", "methods_and_checks": ["Plane-wave PAW DFT. rev-vdW-DF2 made the structures and vibrations, from starts that learned potentials proposed, and r²SCAN+rVV10, optB88-vdW and RPBE are single points on those structures. optB88-vdW is close kin to rev-vdW-DF2, so their agreement shows little, and RPBE has no dispersion, so it binds large fragments too weakly. A star marks what is adsorbed. Each fragment is alone in its cell on a clean face, where a film that grows is crowded and rough. Energies are electronic, with no zero-point energy unless they say so. Against 9 binding energies of H, O and small molecules on Ru, Rh and Ir, derived from measurements, the mean absolute error was 0.33 eV (29% of the mean size) in rev-vdW-DF2, 0.49 (43%) in r²SCAN+rVV10, 0.33 (29%) in optB88-vdW and 0.29 (25%) in RPBE. In rev-vdW-DF2, all of them were too strong. RPBE's error is mostly that of NH₃ and two alkanes, which it binds too weakly or not at all. In rev-vdW-DF2, 7 differences between them of over 0.2 eV (0.61 on average) were 25% off, and 100% had the right sign. So rev-vdW-DF2 missed our pass mark (0.2 eV and 25%, with differences under 50% off and 85% right in sign). Trends between faces are barely tested. No measured case had a halogen, a precursor or a large ligand, or was on Mo or a compound. In all 26 whole reactions that were checked against tabulated enthalpies (of metal halides, carbonyls and RuO₄), all four methods put the way from the gaseous precursor to the film too far uphill, by a mean 1.6 to 1.9 eV a molecule (47% to 57% of the mean size). Their spread doesn't show this error, and how it's shared among the steps is unknown."], "members": [{"member": "MnP-type RhSi(011)", "rev-vdW-DF2": -0.46, "r²SCAN+rVV10": -0.41, "optB88-vdW": -0.51, "RPBE": -0.82}, {"member": "Rh(100)", "rev-vdW-DF2": 0.35, "r²SCAN+rVV10": 0.51, "optB88-vdW": 0.2, "RPBE": 0.08}, {"member": "Rh(111)", "rev-vdW-DF2": 0.2, "r²SCAN+rVV10": 0.3, "optB88-vdW": 0.13, "RPBE": -0.25}, {"member": "Rh(211)", "rev-vdW-DF2": -0.09, "r²SCAN+rVV10": -0.04, "optB88-vdW": -0.14, "RPBE": -0.38}, {"member": "RhAl(110)", "rev-vdW-DF2": 0.21, "r²SCAN+rVV10": 0.33, "optB88-vdW": 0.01, "RPBE": -0.38}], "agreement": {"margin": 0.05, "all methods but RPBE": {"on_each_member's_sign": {"agree": 3, "disagree": 0, "too_close_to_tell": 2}, "on_each_pair's_order": {"agree": 9, "disagree": 0, "too_close_to_tell": 1}}, "all methods": {"on_each_member's_sign": {"agree": 2, "disagree": 2, "too_close_to_tell": 1}, "on_each_pair's_order": {"agree": 8, "disagree": 0, "too_close_to_tell": 2}}, "r²SCAN+rVV10 against rev-vdW-DF2": {"on_each_member's_sign": {"agree": 4, "disagree": 0, "too_close_to_tell": 1}, "on_each_pair's_order": {"agree": 9, "disagree": 0, "too_close_to_tell": 1}, "mean_difference": 0.096, "mean_absolute_difference_as_percent_of_the_mean_size": 36.6, "mean_absolute_difference_in_changes_between_members_as_percent_of_their_mean_size": 15.1}, "optB88-vdW against rev-vdW-DF2": {"on_each_member's_sign": {"agree": 4, "disagree": 0, "too_close_to_tell": 1}, "on_each_pair's_order": {"agree": 9, "disagree": 0, "too_close_to_tell": 1}, "mean_difference": -0.104, "mean_absolute_difference_as_percent_of_the_mean_size": 39.7, "mean_absolute_difference_in_changes_between_members_as_percent_of_their_mean_size": 20.8}, "RPBE against rev-vdW-DF2": {"on_each_member's_sign": {"agree": 3, "disagree": 2}, "on_each_pair's_order": {"agree": 8, "disagree": 0, "too_close_to_tell": 2}, "mean_difference": -0.392, "mean_absolute_difference_as_percent_of_the_mean_size": 149.6, "mean_absolute_difference_in_changes_between_members_as_percent_of_their_mean_size": 41.7}}}, {"quantity": "the barrier, as the rise from the reactants to the highest of them, the top and the products, in eV", "methods_and_checks": ["Plane-wave PAW DFT. rev-vdW-DF2 made the structures and vibrations, from starts that learned potentials proposed, and r²SCAN+rVV10, optB88-vdW and RPBE are single points on those structures. optB88-vdW is close kin to rev-vdW-DF2, so their agreement shows little, and RPBE has no dispersion, so it binds large fragments too weakly. A star marks what is adsorbed. Each fragment is alone in its cell on a clean face, where a film that grows is crowded and rough. Energies are electronic, with no zero-point energy unless they say so. Against 15 barriers of small molecules on Ru, Rh, Ir and NiAl, derived from measurements (three are those of functionals that match molecular beams, one of them RPBE), the mean absolute error was 0.41 eV (46% of the mean size) in rev-vdW-DF2, 0.50 (55%) in r²SCAN+rVV10, 0.35 (39%) in optB88-vdW and 0.16 (18%) in RPBE. On average rev-vdW-DF2 put the 7 from the gas 0.56 eV (77%) too low, the 5 splittings on the surface 0.29 eV (31%) too low and the 3 recombinations 0.28 eV (22%) too high. In rev-vdW-DF2, 29 differences between them of over 0.2 eV (0.87 on average) were 58% off, and 86% had the right sign. So rev-vdW-DF2 missed our pass mark (0.2 eV and 25%, with differences under 50% off and 85% right in sign). RPBE met it. Trends between faces are barely tested. No measured case had a halogen, a precursor or a large ligand, or was on Mo or a silicide. In all 26 whole reactions that were checked against tabulated enthalpies (of metal halides, carbonyls and RuO₄), all four methods put the way from the gaseous precursor to the film too far uphill, by a mean 1.6 to 1.9 eV a molecule (47% to 57% of the mean size). Their spread doesn't show this error, and how it's shared among the steps is unknown."], "members": [{"member": "MnP-type RhSi(011)", "rev-vdW-DF2": 0.87, "r²SCAN+rVV10": 1.05, "optB88-vdW": 0.84, "RPBE": 0.65}, {"member": "Rh(100)", "rev-vdW-DF2": 0.88, "r²SCAN+rVV10": 0.98, "optB88-vdW": 0.87, "RPBE": 0.84}, {"member": "Rh(111)", "rev-vdW-DF2": 0.9, "r²SCAN+rVV10": 0.99, "optB88-vdW": 0.87, "RPBE": 0.78}, {"member": "Rh(211)", "note": "The Rh–C distance is already 2.65 Å in the minimum before this saddle, which is past what counts as a bond. ", "rev-vdW-DF2": 0.82, "r²SCAN+rVV10": 0.84, "optB88-vdW": 0.88, "RPBE": 0.72}, {"member": "RhAl(110)", "rev-vdW-DF2": 0.84, "r²SCAN+rVV10": 0.97, "optB88-vdW": 0.73, "RPBE": 0.57}], "agreement": {"margin": 0.05, "all methods but RPBE": {"on_each_member's_sign": {"agree": 5, "disagree": 0}, "on_each_pair's_order": {"agree": 0, "disagree": 1, "too_close_to_tell": 9}}, "all methods": {"on_each_member's_sign": {"agree": 5, "disagree": 0}, "on_each_pair's_order": {"agree": 0, "disagree": 4, "too_close_to_tell": 6}}, "r²SCAN+rVV10 against rev-vdW-DF2": {"on_each_member's_sign": {"agree": 5, "disagree": 0}, "on_each_pair's_order": {"agree": 2, "disagree": 0, "too_close_to_tell": 8}, "mean_difference": 0.104, "mean_absolute_difference_as_percent_of_the_mean_size": 12.1, "mean_absolute_difference_in_changes_between_members_as_percent_of_their_mean_size": null}, "optB88-vdW against rev-vdW-DF2": {"on_each_member's_sign": {"agree": 5, "disagree": 0}, "on_each_pair's_order": {"agree": 1, "disagree": 0, "too_close_to_tell": 9}, "mean_difference": -0.024, "mean_absolute_difference_as_percent_of_the_mean_size": 5.6, "mean_absolute_difference_in_changes_between_members_as_percent_of_their_mean_size": null}, "RPBE against rev-vdW-DF2": {"on_each_member's_sign": {"agree": 5, "disagree": 0}, "on_each_pair's_order": {"agree": 3, "disagree": 0, "too_close_to_tell": 7}, "mean_difference": -0.15, "mean_absolute_difference_as_percent_of_the_mean_size": 17.4, "mean_absolute_difference_in_changes_between_members_as_percent_of_their_mean_size": null}}}]}